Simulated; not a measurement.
{"formula": "Y4Mo4O11", "space_group": "Pbam", "property": "effective masses", "method": {"name": "r²SCAN+U without spin–orbit coupling or phonons, as the bare bands' conductivity masses, averaged over each edge's carriers at 300 K", "program": "The DFT code and BoltzTraP2 26.3.1"}, "notes": ["A carrier's mass is the harmonic mean over directions.", "The distance to the next band is the least at one k-point, among the states within 0.1 eV of the edge.", "The moments are held in their order, which a real crystal may have lost at 300 K. Another order, even of nearly the same energy, can halve or double a heavy mass.", "Values are capped at 50 mₑ. A heavier mass is only rough, and the interpolation's noise can make it far too light.", "These masses can depend strongly on the U, and with the same U two codes differed by a quarter in one of our tests. Real carriers in such a crystal may hop as small polarons, which are left out.", "Coordinates of k are in the reciprocal axes of the conventional cell.", "The remaining notes are on the crystal's structure and ground state.", "The gap in r²SCAN+U may be too narrow, but a U on Mo or W can also open a gap in a crystal that is really a metal.", "r²SCAN+U can choose the wrong magnetic order, or give one to a crystal that really has none."], "caution": "Some of these results are doubtful; see the notes after them.", "values": {"electron_mass_mₑ": 4.3, "electron_masses_by_direction_mₑ": {"along c": 1.5, "along b": "over 50", "along a": "over 50"}, "electron_density_of_states_mass_mₑ": 7.0, "effective_density_of_conduction_states_at_300_K_per_cm3": 4.7e+20, "conduction_bottom_at": "zone-boundary point k = (0.5, 0, 0.5)", "distance_to_the_next_conduction_band_of_its_spin_eV": 0.0, "hole_mass_mₑ": 5.2, "hole_masses_by_direction_mₑ": {"along c": 1.8, "along b": "over 50", "along a": "over 50"}, "hole_density_of_states_mass_mₑ": 6.6, "effective_density_of_valence_states_at_300_K_per_cm3": 4.3e+20, "valence_top_at": "zone-boundary point k = (0.5, 0, 0)", "distance_to_the_next_valence_band_of_its_spin_eV": 0.0}, "structure": {"cell": {"a": 10.779, "b": 16.025, "c": 5.792}, "sites": [["Y", "4g", 0.0804, 0.0977, 0], ["Y", "4g", 0.1785, 0.7752, 0], ["Y", "4h", 0.1015, 0.2356, 0.5], ["Y", "4h", 0.1112, 0.9207, 0.5], ["Mo", "4g", 0.0995, 0.4276, 0], ["Mo", "4h", 0.0946, 0.4329, 0.5], ["Mo", "8i", 0.1374, 0.5879, 0.2528], ["O", "4e", 0, 0, 0.2524], ["O", "4g", 0.0469, 0.6589, 0], ["O", "4g", 0.2364, 0.5205, 0], ["O", "4h", 0.0407, 0.6579, 0.5], ["O", "4h", 0.2377, 0.5198, 0.5], ["O", "8i", 0.0349, 0.8269, 0.251], ["O", "8i", 0.1946, 0.3593, 0.2585], ["O", "8i", 0.2271, 0.1748, 0.2375]], "relaxed_in": "r²SCAN+U (U = 2.7 eV on Mo)", "starting_structure": "a measured one from the Crystallography Open Database"}, "ground_state": {"method": "r²SCAN+U", "program": "dft", "energy_above_hull_meV_per_atom": 107, "magnetic_order": "antiferromagnetic"}, "notes_on_the_results": {"notes": ["Electrons, whose edge lies at the zone-boundary point k = (0.5, 0, 0.5): 1.46 mₑ along c, 120 along b and 570 along a, with a harmonic mean of 4.33. Their density-of-states mass, with all bands and valleys, is 7.02 mₑ. At the edge's own wavevector, the next band of its spin lies 0.01 eV higher. Among the states within 0.1 eV of the edge, that vertical distance falls to zero.", "Holes, whose edge lies at the zone-boundary point k = (0.5, 0, 0): 1.84 mₑ along c, 67 along b and 82 along a, with a harmonic mean of 5.25. Their density-of-states mass, with all bands and valleys, is 6.63 mₑ. At the edge's own wavevector, the next band of its spin lies 0.02 eV lower. Among the states within 0.1 eV of the edge, that vertical distance falls to zero.", "HSE06 puts the conduction bottom near k = (0.38, 0, 0.14), so the electrons' masses may differ from these.", "The remaining notes are on the crystal's structure and ground state.", "The lowest calculated mixture of competing phases rests on the fitted energy of Mo, with which that metal's compounds are usually off by 0.1 eV for each of its atoms, and seldom by over 0.3. Alloys and other metal-rich compounds of Mo are left out in r²SCAN+U, and one of them might lower the mixture.", "In its magnetic order, a distortion shifts atoms by up to 0.03 Å, which is averaged out in the structure that is given.", "A U works against bonds between atoms of Mo or W, and favours moments in their place: in our tests with r²SCAN, it removed the pairs of MoO₂'s measured structure, and took the real La₂Mo₂O₇ from 9 to 67 meV per atom above the hull. Here such atoms have moments and lie near enough to bond, so those moments, the structure and any gap may be false, and the crystal may seem more stable than it is."], "on_the_method": {"known_error": "We have no test on magnets or on bands as narrow as its electrons' and holes', whose masses depend strongly on the functional and the U, and whose real carriers often hop as small polarons."}}, "run_times": {"this_property": ["r²SCAN+U single point with band energies, 8 runs (76 atoms, 40 k-points, spin-polarised): from 3.8 min (bands at 24 k-points) to 16 min (bands at 160 k-points) on 16 vCPUs (AMD EPYC), summing to 94 min.", "BoltzTraP2, band interpolation and Boltzmann transport (76 atoms, 16 bands, 360 irreducible k-points): 5 s on 4 vCPUs (AMD EPYC).", "Together these used 25 vCPU-hours."]}}